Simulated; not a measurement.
{"formula": "Sr2MnGaS5", "space_group": "P1", "property": "orbital make-up of the electronic states", "method": {"name": "r²SCAN, with Löwdin's projections of the states", "program": "our DFT code", "known_error": "In our tests on 61 crystals, our DFT code and VASP agreed within 0.05 eV on a centre and 1 point on a share nine times in ten, but another choice of orbitals often changes a share by 10 to 60% of itself, and typically moves a centre by 0.1 eV, or by 0.3 for an early metal's d and 0.7 for a metal's p."}, "notes": ["Our DFT code projects the states on free atoms' orbitals, made orthogonal by Löwdin's method, and our own script averages over energy, so counts and shares are approximate.", "A shell's centre is the mean energy of the middle 80% of its filled states, over all its element's atoms, and its marks are the means around their 10% and 90% points. Its count includes its share of the bonds, so a formally empty shell has one too.", "Energies are from the valence-band top, and states are counted down to −12 eV, or −17 for Ga 4s, Ga 4p and S 3p. A shell may have gaps between its marks, so its centre is a mean and needn't be a level. Weight in a distant band can pull a mark far out, and the centre too.", "The shares of the highest filled and the lowest empty state are means over any states that are degenerate with them. Those within 0.3 eV can differ, since a flatter band nearby can outweigh that state.", "The rest of the states lies in shells that aren't named, such as most elements' outer s, or in no orbital, as between the atoms. Most metals' empty p shells aren't projected on, so their neighbours' counts and shares take in part of that weight.", "The empty d shell of Sr is projected on for the shares, and not for the counts.", "The d shell of Sr is wide enough to take in part of the neighbours' states, so its weight in the filled states can be too high.", "The remaining notes are on the crystal's structure and ground state.", "r²SCAN can choose the wrong magnetic order, or give one to a crystal that really has none."], "caution": "The crystal's structure or ground state is in some doubt; see the notes after the results.", "values": {"filled_shells": {"Mn 3d": {"electrons_per_atom": 5.3, "centre_eV": -2.99, "lower_mark_eV": -4.1, "upper_mark_eV": -1.1}, "Ga 4s": {"electrons_per_atom": 1.0, "centre_eV": -7.98, "lower_mark_eV": -13.6, "upper_mark_eV": -4.7}, "Ga 4p": {"electrons_per_atom": 1.7, "centre_eV": null, "lower_mark_eV": null, "upper_mark_eV": -2.3}, "S 3p": {"electrons_per_atom": 5.0, "centre_eV": -2.29, "lower_mark_eV": -4.5, "upper_mark_eV": -0.8}}, "shares_within_0.3_eV_of_the_valence_band_top_percent": {"S 3p": 67, "Mn 3d": 24, "Sr 4d": 4, "Ga 4p": 1, "the rest": 4}, "shares_within_0.3_eV_of_the_conduction_band_bottom_percent": {"S 3p": 54, "Mn 3d": 34, "Sr 4d": 6, "Ga 4p": 1, "the rest": 6}, "shares_of_the_highest_filled_state_percent": {"S 3p": 70, "Mn 3d": 23, "Sr 4d": 3, "Ga 4p": 1, "the rest": 4}, "shares_of_the_lowest_empty_state_percent": {"S 3p": 50, "Mn 3d": 35, "Sr 4d": 6, "Ga 4p": 2, "the rest": 7}}, "structure": {"cell": {"a": 7.772, "b": 8.693, "c": 12.794, "alpha": 86.47, "beta": 74.02, "gamma": 77.09}, "sites": [["Sr", "1a", 0, 0, 0], ["Sr", "1a", 0.0524, 0.4945, 0.1356], ["Sr", "1a", 0.1853, 0.9628, 0.6355], ["Sr", "1a", 0.3855, 0.457, 0.5001], ["Sr", "1a", 0.4998, 0.0001, 0.0002], ["Sr", "1a", 0.5525, 0.4939, 0.1354], ["Sr", "1a", 0.6851, 0.963, 0.6355], ["Sr", "1a", 0.8857, 0.4571, 0.5], ["Mn", "1a", 0.2766, 0.3098, 0.7862], ["Mn", "1a", 0.3173, 0.1473, 0.2862], ["Mn", "1a", 0.7773, 0.3098, 0.7847], ["Mn", "1a", 0.818, 0.1473, 0.2846], ["Ga", "1a", 0.0793, 0.8579, 0.3828], ["Ga", "1a", 0.3944, 0.5993, 0.8828], ["Ga", "1a", 0.5797, 0.8578, 0.3828], ["Ga", "1a", 0.894, 0.5992, 0.8828], ["S", "1a", 0.0489, 0.7228, 0.5369], ["S", "1a", 0.1014, 0.3091, 0.6606], ["S", "1a", 0.1416, 0.148, 0.1606], ["S", "1a", 0.1913, 0.6098, 0.7763], ["S", "1a", 0.2332, 0.4205, 0.3119], ["S", "1a", 0.2962, 0.7345, 0.0369], ["S", "1a", 0.329, 0.0366, 0.8119], ["S", "1a", 0.3818, 0.8474, 0.2763], ["S", "1a", 0.3891, 0.3469, 0.9393], ["S", "1a", 0.4482, 0.1102, 0.4393], ["S", "1a", 0.5491, 0.7225, 0.5368], ["S", "1a", 0.6012, 0.3096, 0.6614], ["S", "1a", 0.6418, 0.1474, 0.1614], ["S", "1a", 0.6913, 0.6104, 0.776], ["S", "1a", 0.7331, 0.4203, 0.3117], ["S", "1a", 0.796, 0.7344, 0.0369], ["S", "1a", 0.829, 0.0368, 0.8117], ["S", "1a", 0.8822, 0.8466, 0.2761], ["S", "1a", 0.8885, 0.3465, 0.9387], ["S", "1a", 0.9474, 0.1106, 0.4387]], "relaxed_in": "r²SCAN", "starting_structure": "a calculated one from the Alexandria database"}, "ground_state": {"method": "r²SCAN", "program": "our DFT code", "energy_above_hull_meV_per_atom": 53, "magnetic_order": "antiferromagnetic"}, "notes_on_the_results": {"notes": ["Part of Ga 4p lies far down, among the s bands, which pull its lower mark down to −13.0 eV, and can pull its centre too, which comes out at −6.68 eV, so neither is given as a value.", "The remaining notes are on the crystal's structure and ground state.", "The crystal's structure is within 0.1 Å of space group Cc.", "The crystal's relaxation began in space group Cmc2_1 with 18 atoms in the primitive cell, and didn't keep that symmetry.", "Against the structure on which the magnetic orders were first compared, the lowest one's relaxation strains the crystal by up to 2.1% and shifts atoms by up to 0.35 Å.", "Without a U, the gap in r²SCAN of a compound with moments on an open d shell can be several times too narrow."]}, "run_times": {"this_property": ["Our DFT code, r²SCAN single point with density of states, 2 runs (72 atoms, 36 k-points, 140-point k-mesh for the density of states, spin-polarised): 78 to 82 min each on 16 vCPUs (AMD EPYC).", "Of these, the runs added for the analysis of the shells (methods run: r²SCAN) used 22 vCPU-hours.", "Of these, the runs added for the analysis of the band edges (methods run: r²SCAN) used 21 vCPU-hours.", "A calculation may also rest on runs that weren't added for it."]}}